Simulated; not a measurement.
{"material": "amorphous SiO₂/largely crystalline HfO₂ with an oxide layer of 75% Dy and 25% Cs", "family": "dipole layers between amorphous silica and largely crystalline hafnia", "design": {"dopant": "Dy", "codopant": "Cs", "share": 25}, "added_cations_1e14_per_cm2": {"Cs": 1.81, "Dy": 5.44}, "method": "Learned potentials made this structure. NEP89 quenched the two films, and PET-MAD relaxed them, and then, with every mass set to 25 u, melted the middle of the stack at 5000 K, held it at 3200 K for 4.5 ps, cooled it to 1400 K in 9 ps and then to 100 K, and relaxed it. r²SCAN in our DFT code at 500 eV (PAW, Γ point, dipole correction) then relaxed it for up to 12 steps, towards 0.12 eV/Å. Atoms tagged 0 stayed where the potentials put them, and those tagged 2 moved as one body. The undoped stacks' and crystalline oxides' values were calculated beforehand in our DFT code, with the same PAW files. A threshold shift is the vacuum step of a blank, which is the same stack with a layer of HfO₂, less this stack's. The learned potential is poor for open 4f shells, so it melted Y in place of Dy, and only the DFT relaxation tells the two apart. There Dy is trivalent, with its 4f electrons held in the core, so their levels are left out of the gap.", "check_against_measurements": "This method missed its check: for six elements, differences between mean shifts were 0.32 V off, where 0.25 was allowed and predicting no change gives 0.44. That supports a large change's direction, and not its size. The other quantities are unchecked. No measured shift was compared for Cs. Measured with Dy alone, in other stacks: about −0.25 V from a 1 nm cap, of which an unknown share reached the interface (Van Elshocht et al., Journal of Vacuum Science and Technology B 27, 209, 2009).", "limits": "There is no silicon channel, gate metal or fixed charge, and the layer was put at the interface by hand. The potentials have no explicit long-range electrostatics. PET-MAD's energies favour large dipoles more than r²SCAN's do, so it probably exaggerates differences between layers. The slab's free faces can set its gap. The melt's height is fixed by an assumed volume for each oxide, which the added thickness mostly repeats.", "note": "This is one small glass. Its step scatters from glass to glass by 0.6 to 1.2 V, depending on the layer, so only the mean of many is a prediction. A state's shares are as our DFT code divides it among the atoms, and another division would give other shares.", "caution": "Some of these results are doubtful; see the notes after them.", "zero_of_the_shifts": "The blank only adds HfO₂ to HfO₂, which should shift nothing, yet its vacuum step lies 0.26 ± 0.05 V from that of the stack with no layer, for an unknown cause. So the zero of these shifts is unsure by about that much, and those from the blank were mostly more negative than the measured ones.", "threshold_shift_of_all_cells_V": {"mean": -0.76, "standard_error": 0.079, "cells": 125, "mean_from_the_stack_with_no_layer": -0.489}, "r2SCAN": {"vacuum_step_hafnia_less_silica_eV": -0.662, "slab_gap_eV": 3.897, "highest_filled_state_shares": {"O": 0.95, "Si": 0.01, "Hf": 0.01, "Dy": 0.03, "Cs": 0.0}, "lowest_empty_state_shares": {"O": 0.45, "Si": 0.0, "Hf": 0.54, "Dy": 0.01, "Cs": 0.0}, "threshold_shift_V": -1.04, "largest_force_left_eV_per_angstrom": 0.177, "dopants": {"Cs": {"effective_coordination_number": 7.2, "oxygen_bond_angstrom": 3.068, "share_of_its_oxygens_on_Si": 0.87, "share_of_its_oxygens_on_Hf": 0.33}, "Dy": {"effective_coordination_number": 5.87, "oxygen_bond_angstrom": 2.298, "share_of_its_oxygens_on_Si": 0.38, "share_of_its_oxygens_on_Hf": 0.62}}, "Si_O_Si_bridges": 42, "oxygens_on_one_Si": 12, "O_O_bonds": 0}, "structure_from_the_learned_potentials": {"cell_angstrom": [10.5, 10.5, 29.0], "elements": "O O O O O Si Si Si Si O Si Si O O O O O O O O Si Si O O Si Si O O O O Si O O Si Si O O Si O O Si Si Si Si O Si O O O O O O Si Si O O O Si O O O O O Si O O O O O Si O O Hf O Hf Hf Hf Hf O O O O O O O O O O O Hf O O O O O O O O O O O O O O Hf Hf Hf O O O O O Hf Hf Hf O O O O O Hf Hf Hf Hf Hf Hf O Hf O Hf Hf O O O O O Hf Hf O O Hf O O O O Dy O O O Dy Cs Dy O O Dy O O O O Cs Dy Dy", "tags": "011010011110010011100101011000111100001111111011100001110000000000111001221111211121211221222121121212211212212121211212122122221122111121222112111111111111111111", "positions_angstrom": [[1.5, 6.109, 8.546], [3.437, 0.593, 13.246], [1.112, 9.766, 11.708], [9.453, 1.032, 5.219], [8.755, 6.156, 15.254], [4.208, 8.184, 6.224], [9.647, 2.476, 6.014], [8.841, 7.341, 14.168], [1.813, 8.748, 10.708], [3.277, 9.309, 10.158], [7.95, 4.117, 9.447], [3.072, 6.487, 8.413], [7.533, 4.379, 7.915], [5.945, 1.431, 13.368], [8.498, 3.562, 5.601], [2.8, 2.696, 7.538], [9.383, 2.101, 11.967], [5.987, 2.923, 15.624], [8.48, 6.884, 12.566], [9.347, 2.106, 7.577], [7.524, 4.675, 6.329], [6.38, 1.493, 14.959], [7.769, 8.031, 7.658], [2.334, 1.75, 9.846], [6.704, 9.218, 7.688], [0.288, 7.135, 8.898], [9.529, 3.612, 9.688], [3.265, 4.152, 5.454], [8.193, 6.123, 5.944], [9.105, 8.671, 5.418], [9.418, 3.408, 13.078], [4.259, 2.546, 11.522], [9.237, 0.787, 9.731], [4.658, 1.19, 12.377], [9.963, 10.041, 5.73], [0.976, 9.902, 5.211], [5.645, 8.907, 6.503], [2.952, 1.328, 8.403], [5.217, 0.154, 11.21], [1.794, 2.766, 12.184], [9.045, 5.898, 11.371], [2.826, 5.881, 11.108], [8.961, 2.248, 10.411], [2.762, 2.925, 10.926], [9.84, 6.605, 10.132], [2.338, 2.895, 5.982], [8.038, 3.661, 13.788], [3.757, 6.54, 9.906], [7.726, 5.307, 10.548], [3.351, 7.867, 7.577], [0.69, 3.065, 5.849], [9.98, 10.101, 7.353], [4.397, 5.188, 6.092], [4.666, 10.065, 9.79], [5.873, 9.172, 9.124], [2.54, 4.413, 10.338], [5.934, 4.643, 5.889], [2.359, 10.478, 5.826], [3.961, 5.355, 7.66], [3.424, 9.337, 5.404], [2.252, 0.192, 7.458], [2.692, 1.472, 5.232], [4.458, 0.77, 8.666], [8.807, 7.499, 6.551], [10.143, 7.243, 7.414], [4.354, 6.725, 5.477], [0.88, 8.56, 9.363], [9.873, 4.743, 12.176], [7.39, 2.69, 10.094], [9.003, 0.622, 8.134], [7.481, 0.161, 7.704], [1.854, 7.212, 11.33], [3.984, 5.016, 23.36], [5.134, 3.265, 23.785], [7.771, 8.675, 19.618], [5.827, 6.608, 18.092], [2.669, 8.684, 19.509], [0.938, 8.747, 15.44], [10.384, 3.275, 23.789], [1.221, 10.19, 20.083], [7.6, 5.6, 17.768], [1.9, 3.312, 20.106], [2.692, 3.273, 23.736], [1.271, 0.159, 15.044], [5.455, 5.016, 21.971], [2.11, 4.651, 17.978], [9.371, 2.936, 19.856], [5.454, 8.518, 21.968], [10.381, 10.274, 23.784], [7.792, 1.704, 19.528], [7.939, 10.272, 23.734], [7.981, 8.522, 21.777], [5.455, 1.52, 21.966], [7.68, 3.015, 18.01], [2.689, 10.27, 23.731], [9.641, 8.399, 19.109], [1.745, 9.311, 17.694], [2.733, 1.525, 21.776], [3.863, 7.477, 18.314], [2.732, 8.524, 21.772], [10.092, 4.231, 16.805], [5.131, 10.269, 23.781], [5.129, 6.767, 23.784], [6.916, 8.443, 17.746], [7.706, 9.785, 16.264], [1.32, 10.275, 22.258], [2.609, 1.342, 19.495], [7.982, 5.021, 21.779], [10.38, 6.771, 23.785], [3.806, 10.236, 19.697], [7.937, 6.775, 23.734], [5.705, 0.188, 15.749], [6.573, 3.269, 22.259], [0.0, 10.117, 18.311], [1.323, 3.275, 22.26], [6.659, 3.246, 20.235], [6.897, 6.82, 20.027], [7.984, 1.524, 21.778], [8.481, 0.219, 18.164], [7.941, 3.272, 23.736], [2.948, 5.139, 19.673], [3.982, 8.518, 23.357], [9.232, 8.522, 23.362], [8.04, 4.647, 19.551], [6.569, 6.768, 22.26], [9.235, 5.021, 23.363], [2.688, 6.774, 23.727], [3.987, 1.518, 23.36], [1.898, 6.799, 20.104], [0.361, 3.579, 18.484], [6.57, 10.27, 22.259], [0.204, 8.524, 21.972], [4.754, 4.99, 18.822], [3.604, 1.868, 17.893], [5.208, 6.289, 16.3], [0.086, 2.952, 14.077], [9.236, 1.524, 23.363], [3.207, 6.924, 16.377], [0.205, 1.527, 21.973], [2.733, 5.018, 21.774], [1.318, 6.772, 22.256], [3.088, 5.212, 15.464], [9.908, 5.321, 19.204], [0.203, 5.023, 21.97], [9.723, 9.164, 16.541], [1.134, 0.919, 13.035], [7.8, 8.532, 14.661], [6.885, 10.368, 20.167], [3.011, 8.546, 15.287], [9.755, 6.508, 17.358], [5.806, 5.555, 13.395], [3.376, 0.479, 15.652], [7.943, 1.085, 15.271], [1.159, 6.983, 16.471], [2.021, 4.084, 14.022], [10.314, 8.003, 14.006], [3.072, 2.554, 15.178], [3.172, 5.398, 12.585], [0.807, 1.538, 18.313], [7.904, 9.688, 11.843], [4.119, 3.677, 16.744], [8.097, 3.918, 16.008]]}, "structure_after_r2SCAN": {"cell_angstrom": [10.5, 10.5, 29.0], "elements": "O O O O O Si Si Si Si O Si Si O O O O O O O O Si Si O O Si Si O O O O Si O O Si Si O O Si O O Si Si Si Si O Si O O O O O O Si Si O O O Si O O O O O Si O O O O O Si O O Hf O Hf Hf Hf Hf O O O O O O O O O O O Hf O O O O O O O O O O O O O O Hf Hf Hf O O O O O Hf Hf Hf O O O O O Hf Hf Hf Hf Hf Hf O Hf O Hf Hf O O O O O Hf Hf O O Hf O O O O Dy O O O Dy Cs Dy O O Dy O O O O Cs Dy Dy", "tags": "011010011110010011100101011000111100001111111011100001110000000000111001221111211121211221222121121212211212212121211212122122221122111121222112111111111111111111", "positions_angstrom": [[1.5, 6.109, 8.546], [3.565, 0.566, 13.179], [1.237, 9.813, 11.834], [9.453, 1.032, 5.219], [9.188, 5.947, 14.924], [4.208, 8.184, 6.224], [9.647, 2.476, 6.014], [9.084, 7.158, 13.877], [1.819, 8.815, 10.725], [3.279, 9.344, 10.143], [8.015, 4.026, 9.392], [3.072, 6.487, 8.413], [7.533, 4.379, 7.915], [6.075, 1.386, 13.297], [8.498, 3.562, 5.601], [2.8, 2.696, 7.538], [9.62, 2.05, 11.829], [6.502, 2.706, 15.592], [8.447, 6.756, 12.394], [9.347, 2.106, 7.577], [7.524, 4.675, 6.329], [6.747, 1.309, 14.808], [7.769, 8.031, 7.658], [2.375, 1.792, 9.873], [6.704, 9.218, 7.688], [0.318, 7.179, 8.88], [9.61, 3.572, 9.593], [3.265, 4.152, 5.454], [8.193, 6.123, 5.944], [9.105, 8.671, 5.418], [9.552, 3.379, 12.843], [4.339, 2.553, 11.505], [9.341, 0.711, 9.699], [4.771, 1.185, 12.325], [9.963, 10.041, 5.73], [0.976, 9.902, 5.211], [5.645, 8.907, 6.503], [2.952, 1.328, 8.403], [5.296, 0.15, 11.155], [1.914, 2.893, 12.306], [9.092, 5.828, 11.233], [2.796, 5.926, 11.146], [9.101, 2.189, 10.322], [2.812, 2.96, 10.988], [9.838, 6.614, 10.042], [2.338, 2.895, 5.982], [8.116, 3.592, 13.449], [3.743, 6.557, 9.914], [7.771, 5.211, 10.46], [3.351, 7.867, 7.577], [0.69, 3.065, 5.849], [9.98, 10.101, 7.353], [4.397, 5.188, 6.092], [4.682, 10.064, 9.773], [5.863, 9.145, 9.106], [2.608, 4.44, 10.381], [5.934, 4.643, 5.889], [2.359, 10.478, 5.826], [3.961, 5.355, 7.66], [3.424, 9.337, 5.404], [2.252, 0.192, 7.458], [2.692, 1.472, 5.232], [4.458, 0.77, 8.666], [8.807, 7.499, 6.551], [10.143, 7.243, 7.414], [4.354, 6.725, 5.477], [0.86, 8.621, 9.386], [10.022, 4.718, 11.988], [7.508, 2.585, 10.038], [9.003, 0.622, 8.134], [7.481, 0.161, 7.704], [1.837, 7.27, 11.283], [4.641, 4.756, 22.906], [5.791, 3.005, 23.331], [8.483, 8.429, 19.198], [6.442, 6.374, 17.594], [3.317, 8.449, 19.109], [1.388, 8.447, 14.718], [11.041, 3.015, 23.335], [1.818, 9.923, 19.594], [8.1, 5.216, 17.325], [2.458, 3.041, 19.668], [3.349, 3.013, 23.282], [1.483, -0.059, 15.049], [6.112, 4.757, 21.517], [2.613, 4.304, 17.566], [10.087, 2.841, 19.753], [6.11, 8.258, 21.515], [11.038, 10.014, 23.33], [8.687, 1.488, 19.183], [8.596, 10.012, 23.281], [8.638, 8.262, 21.323], [6.112, 1.26, 21.512], [9.135, 2.775, 17.596], [3.346, 10.01, 23.278], [10.33, 8.165, 18.621], [2.508, 9.028, 17.234], [3.39, 1.265, 21.323], [4.463, 7.226, 17.913], [3.388, 8.264, 21.318], [10.884, 4.238, 16.236], [5.788, 10.009, 23.328], [5.786, 6.507, 23.33], [7.52, 8.203, 17.412], [8.17, 9.6, 15.975], [1.976, 10.015, 21.805], [3.119, 1.078, 19.096], [8.639, 4.761, 21.326], [11.037, 6.511, 23.331], [4.4, 10.02, 19.329], [8.594, 6.515, 23.281], [6.128, -0.011, 15.596], [7.23, 3.009, 21.806], [0.672, 9.815, 17.662], [1.98, 3.015, 21.807], [7.388, 2.936, 19.649], [7.588, 6.536, 19.578], [8.641, 1.264, 21.324], [9.148, -0.044, 17.695], [8.598, 3.012, 23.282], [3.473, 4.887, 19.196], [4.639, 8.258, 22.904], [9.889, 8.262, 22.909], [8.71, 4.494, 19.198], [7.226, 6.508, 21.806], [9.892, 4.761, 22.91], [3.345, 6.514, 23.274], [4.644, 1.258, 22.906], [2.47, 6.555, 19.662], [0.782, 3.304, 18.015], [7.227, 10.01, 21.805], [0.86, 8.264, 21.519], [5.257, 4.746, 18.269], [4.051, 1.491, 17.431], [5.863, 6.58, 15.778], [0.036, 2.937, 14.034], [9.893, 1.264, 22.91], [3.861, 6.946, 15.905], [0.862, 1.267, 21.519], [3.39, 4.759, 21.321], [1.975, 6.513, 21.802], [3.812, 5.109, 15.234], [10.504, 5.149, 18.698], [0.86, 4.763, 21.517], [10.265, 8.72, 16.064], [1.331, 1.031, 13.167], [8.127, 8.358, 14.428], [7.654, 10.142, 19.737], [3.471, 8.492, 14.714], [10.369, 6.352, 16.851], [5.842, 5.182, 12.962], [3.645, 0.286, 15.532], [8.33, 0.868, 14.866], [1.727, 6.746, 15.744], [2.009, 4.236, 14.318], [10.538, 7.744, 13.478], [3.073, 2.451, 15.031], [3.035, 5.524, 12.664], [1.303, 1.268, 17.895], [7.972, 9.646, 11.803], [4.511, 3.409, 16.434], [8.757, 3.701, 15.603]]}, "notes_on_the_results": {"known_limit": "Where our DFT code holds a lanthanide's 4f shell in the core, it uses pslibrary's PAW files with an added f projector. That projector was set by agreement with VASP, so a repeat in VASP isn't wholly independent. "}, "run_times": ["melt and quench of 2 cells with the learned potential PET-MAD, 64 runs (162 atoms): 1,912 to 5,877 s each on 4 vCPUs (AMD EPYC, Intel Xeon).", "r²SCAN relaxation in our DFT code, 126 runs (162 atoms): 134 to 1,678 s each on 16 vCPUs (AMD EPYC, Intel Xeon).", "HSE06 single point in our DFT code, 4 runs (162 atoms): 499 to 772 s each on 16 vCPUs (AMD EPYC)."]}